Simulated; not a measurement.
{"formula": "BaCrO4", "space_group": "Pnma", "property": "the elastic constants, and the bulk, shear and Young's moduli", "method": {"name": "small strains, starting from the crystal as relaxed in r²SCAN+D3", "program": "our DFT code", "run_in": "r²SCAN+D3", "as_run": ["Our DFT code strained the relaxed crystal, in r²SCAN+D3."], "in_general": "The cell is strained slightly along each independent direction, its atoms are relaxed, and the elastic constants are read from the stresses, in the ground state's own method and magnetic order. The moduli are Hill's means for a dense polycrystal at 0 K. They say how a perfect crystal gives at first, and nothing of when it yields or breaks. Our DFT code, VASP or ABINIT gives the forces and stresses, and our own scripts fit the constants to them. Outside our DFT code they also relax the atoms, and they correct VASP's stress for its cutoff."}, "notes": ["Our DFT code strained the relaxed crystal, in r²SCAN+D3."], "caution": "Some of these results are doubtful; see the notes after them.", "structure": {"cell": {"a": 9.08, "b": 5.494, "c": 7.303}, "sites": [["Ba", "4c", 0.1834, 0.25, 0.1562], ["Cr", "4c", 0.0585, 0.25, 0.6942], ["O", "4c", 0.184, 0.25, 0.5342], ["O", "4c", 0.3911, 0.25, 0.8865], ["O", "8d", 0.0817, 0.0078, 0.8232]], "relaxed_in": "r²SCAN+D3", "starting_structure": "a calculated one from the Materials Project"}, "values": {"bulk_modulus_in_GPa": 57, "shear_modulus_in_GPa": 16, "Young's_modulus_in_GPa": 43}, "notes_on_the_results": {"notes": ["Elastic constants in GPa (atoms relaxed under strains of about 1%, x along a and y in the plane of a and b): C₁₁ = 96.2, C₁₂ = 51.5, C₁₃ = 39.4, C₂₂ = 78.6, C₂₃ = 27.6, C₃₃ = 111, C₄₄ = 2.8, C₅₅ = 30.6, C₆₆ = 20.4.", "A polycrystal, by Hill's mean: bulk modulus 57.4 GPa, shear modulus 15.7 GPa, Young's modulus 43.1 GPa, Poisson's ratio 0.37. The crystal is so anisotropic that the mean is only a rough guide, since Reuss's and Voigt's bounds put the shear modulus between 9.5 and 21.9 GPa."]}, "run_times": {"this_calculation": ["Our DFT code, r²SCAN+D3 relaxation in a fixed cell for the elastic constants, 7 runs (24 atoms, 48 k-points): from 18 s (4 steps) to 3.9 min (6 steps) on 16 vCPUs, summing to 8.3 min."]}}